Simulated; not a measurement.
{"formula": "Mg3Hf2Zr2", "space_group": "Cmmm", "property": "Bader charges", "method": {"name": "r²SCAN, with Bader's analysis of the density", "program": "our DFT code", "known_error": "In our tests on over 100 crystals, our DFT code's and VASP's mean charges of an element differed by 0.01 e in the median, and by about 0.3 e at most, in perchlorates, where our DFT code's match a calculation with all the electrons."}, "notes": ["Sites are numbered by element in the order of the structure's list, and are given only where an element's atoms differ by 0.05 e or more.", "A Bader charge is not an oxidation state: in a salt it's usually smaller, and in an alloy it also counts how the atoms share the space.", "Our own script averages the atoms' charges, and gives any maximum of the density on a bond between two like atoms of a non-metal or metalloid to those atoms.", "Electrons between the atoms, as in an electride, count as an atom's unless the density has a maximum there.", "The values leave out spin–orbit coupling."], "values": {"mean_charges_e": {"Mg": 0.14, "Hf": -0.16, "Zr": 0.01}, "charges_of_unlike_sites_e": {"Mg1": -0.62, "Mg2": 0.52}, "mean_basin_volumes_Å3": {"Mg": 20.6, "Hf": 25.0, "Zr": 24.7}, "electrons_outside_the_atoms_per_formula_unit": 0.13}, "structure": {"cell": {"a": 3.084, "b": 34.181, "c": 3.068}, "sites": [["Mg", "2a", 0, 0, 0], ["Mg", "4j", 0, 0.4305, 0.5], ["Hf", "4j", 0, 0.2926, 0.5], ["Zr", "4i", 0, 0.1436, 0]], "relaxed_in": "r²SCAN", "starting_structure": "a calculated one from the Alexandria database"}, "ground_state": {"method": "r²SCAN", "program": "our DFT code", "energy_above_hull_meV_per_atom": 72, "magnetic_order": "none"}, "notes_on_the_results": {"notes": ["The density has maxima away from the nuclei, whose 0.13 electrons per formula unit belong to no atom."]}, "run_times": {"this_property": ["Our DFT code, r²SCAN single point with Bader charges (7 atoms, 528 k-points): 45 s on 4 vCPUs (AMD EPYC)."]}}